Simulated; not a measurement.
{"formula": "Ag2SnTe2S", "space_group": "Cmc2_1", "property": "point defect", "of": {"defect": "F on Te's site"}, "method": {"name": "HSE06 supercell at one k-point, with the atoms held where r²SCAN+rVV10 left them after a search in PBEsol, and corrected for its size", "program": "VASP 6.6.1, with our DFT code for the band gap and the permittivities, and pydefect 0.10.1 for the correction"}, "notes": ["Charges from +1 to −1 were calculated, in a supercell of 48 atoms whose images lie 10.3 Å apart. There, at one mean-value k-point, away from Γ, VASP relaxed twelve defect structures with PBEsol, and then, with r²SCAN+rVV10, the best at each charge that the defect held. A relaxation stops, often at its first step in the second functional, once it is predicted to gain under 4 meV more in the first or 8 meV in the second, and that gain is counted. One that runs out of steps may have up to 50 meV left. The size correction (after Kumagai and Oba) uses a static permittivity of 12.3 to 13.9 by axis, from our DFT code's perturbation theory with r²SCAN. That functional gives this crystal a direct gap of only 0.28 eV, so the permittivity is a rough one, from a coarse k-mesh that avoids the points of high symmetry.", "The remaining notes are on the crystal's structure and ground state.", "r²SCAN+rVV10 puts Cu's and Ag's filled d levels too high, so such a compound's gap is typically 0.6 to 1.1 eV too narrow, and can close."], "caution": "Some of these results are doubtful; see the notes after them.", "values": {"host_band_gap_eV": 0.59, "stable_charges": [1, -1], "transition_levels": [{"charges": "+1/-1", "above_valence_band_eV": 0.44, "below_conduction_band_eV": 0.15}]}, "structure": {"cell": {"a": 13.343, "b": 7.507, "c": 7.085}, "sites": [["Ag", "8b", 0.1448, 0.1743, 0], ["Sn", "4a", 0, 0.3425, 0.4975], ["Te", "8b", 0.1694, 0.1762, 0.6142], ["S", "4a", 0, 0.3503, 0.1368]], "relaxed_in": "r²SCAN+rVV10", "starting_structure": "a calculated one from the Alexandria database"}, "ground_state": {"method": "r²SCAN+rVV10", "program": "our DFT code", "energy_above_hull_meV_per_atom": 72, "magnetic_order": "none"}, "notes_on_the_results": {"notes": ["VASP then ran HSE06 on three of the defect's structures and on the perfect cell, with the atoms held. Those are the states that were stable in r²SCAN or might become so, and the hybrid hasn't tested any other charge. The valence-band top is the perfect cell's highest level, moved by r²SCAN's step from its k-point to the true top, and the gap of 0.6 eV is HSE06's by our DFT code. These values leave out spin–orbit coupling, which narrows the ground state's gap by 0.04 eV.", "As the Fermi level rises through the gap, the defect's charge goes from +1 to −1. (+1/−1) lies 0.44 eV above the valence-band top and 0.15 eV below the conduction-band bottom. It takes more than one electron at once (negative U), and there the charge 0 lies 0.14 eV higher by a hydrogen-like estimate.", "Counting from the valence-band top, the study from r²SCAN+rVV10's energies, in the same gap, has (+1/−1) at 0.26 eV.", "At a charge of +1, it has 1 Sn at 1.96 Å, where Te had 1 Sn at 2.71 Å and 3 Ag at 2.75 to 2.84 Å (of which 3 Ag are now 3.58 to 3.99 Å away), and lies 1.0 Å off the site. At a charge of −1, it has 2 Sn at 2.19 to 2.31 Å and 1 Ag at 2.64 Å, where Te had 1 Sn at 2.71 Å and 3 Ag at 2.75 to 2.84 Å (of which 2 Ag are now 4.76 to 5.22 Å away), and lies 2.5 Å off the site, and one Sn atom has moved 0.8 Å towards the defect's site.", "At a charge of −1 it has moved so far that it is really an interstitial beside a vacancy. Only the nearest neighbours are listed, so longer bonds may be left out."], "on_the_method": {"known_error": "Twenty donors' levels were 0.13 eV from measured ones on average, but the eight deeper than 0.1 eV were 0.3 off and the worst 1.2."}}, "run_times": {"this_property": ["Our DFT code, r²SCAN single point, 2 runs (12 atoms): 15 s (36 k-points) and 29 s (120 k-points) on 4 vCPUs (AMD EPYC).", "Our DFT code, r²SCAN single point with band energies (12 atoms, 72 k-points, bands at 85 k-points): 23 s on 16 vCPUs (AMD EPYC).", "Our DFT code, r²SCAN single point with band energies, 2 runs (12 atoms, 72 k-points): 23 s (bands at 4 k-points) and 27 s (bands at 12 k-points) on 4 vCPUs (AMD EPYC).", "Our DFT code, HSE06 single point with band energies, 2 runs (12 atoms, 48 k-points): 3.9 min (bands at 3 k-points) and 4.5 min (bands at 4 k-points) on 16 vCPUs (AMD EPYC).", "Our DFT code, HSE06 single point (12 atoms, 48 k-points): 3.8 min on 16 vCPUs (AMD EPYC).", "Our DFT code, r²SCAN single point with band energies (12 atoms, 64 k-points, bands at 4 k-points): 20 s on 4 vCPUs (AMD EPYC).", "Our DFT code, r²SCAN DFPT permittivity and Born charges with their ground state (12 atoms, 3×3×3 k-mesh): 4.3 min on 16 vCPUs (AMD EPYC).", "Our DFT code, r²SCAN DFPT Γ-point phonons with their ground state (12 atoms, 3×3×3 k-mesh): 34 min on 16 vCPUs (AMD EPYC).", "pydefect, finite-size charge corrections, 13 runs: 3 to 4 s each on 4 vCPUs, summing to 40 s.", "Its runs, timed or not, include those on the perfect crystal, and the semilocal search for the defect's structures."]}}